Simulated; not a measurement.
{"formula": "ZnH4C4O4", "space_group": "C2/c", "property": "electronic permittivity and Born charges", "method": {"name": "HSE06 perturbation theory, with the ions held, on the structure from r²SCAN", "program": "dft", "known_error": "In our tests of HSE06 on 19 crystals without moments, the electronic permittivity was typically 2% from the measured one, and at worst 35% too low, but no tested crystal was molecular or hydrogen-bonded."}, "notes": ["The indices and the reflectance, at normal incidence, hold well below the gap and above the vibrations, and the polarisability is by Clausius and Mossotti's relation. A single permittivity is a mean over directions, and the single index and the reflectance follow from the mean electronic permittivity. The principal indices are listed lowest first, and the birefringence is their spread.", "Tensors have x along a and y in the plane of a and b, and a Born tensor is that of the atom at its site's listed position, with a row for each direction of the field. An element's sites are numbered in the structure's order.", "The structure's stability wasn't tested in HSE06.", "The remaining notes are on the crystal's structure and ground state.", "The gap in r²SCAN is typically 20 to 30% too narrow, by our tests."], "structure": {"cell": {"a": 7.09, "b": 6.622, "c": 11.725, "beta": 102.52}, "sites": [["Zn", "4e", 0, 0.0177, 0.25], ["H", "8f", 0.1194, 0.3564, 0.5914], ["H", "8f", 0.2145, 0.4969, 0.4932], ["C", "8f", 0.0985, 0.4966, 0.5412], ["C", "8f", 0.1338, 0.3322, 0.1278], ["O", "8f", 0.0071, 0.1955, 0.1185], ["O", "8f", 0.2133, 0.1728, 0.7929]], "relaxed_in": "r²SCAN", "starting_structure": "a measured one from the Crystallography Open Database"}, "values": {"electronic_permittivity": 2.4, "refractive_index": 1.55, "principal_refractive_indices": [1.475, 1.552, 1.613], "birefringence": 0.139, "reflectance_below_the_gap": 0.046, "electronic_polarisability_Å3_per_formula_unit": 10.2, "electronic_permittivity_tensor": [[2.44, 0, 0.21], [0, 2.41, 0], [0.21, 0, 2.34]], "born_charges_e": [{"site": "Zn", "mean": 2.19, "tensor": [[2.33, 0, -0.08], [0, 2.34, 0], [0.27, 0, 1.91]]}, {"site": "H1", "mean": 0.07, "tensor": [[0.12, 0, -0.03], [-0.07, 0.04, 0], [-0.05, 0.02, 0.06]]}, {"site": "H2", "mean": 0.06, "tensor": [[0, -0.04, 0.05], [-0.06, 0.15, -0.07], [-0.02, -0.02, 0.04]]}, {"site": "C1", "mean": -0.09, "tensor": [[0.05, 0.04, -0.02], [0.17, -0.25, -0.11], [0.11, -0.25, -0.06]]}, {"site": "C2", "mean": 1.68, "tensor": [[2.04, 0.66, 1.12], [1.07, 1.53, 0.06], [0.67, -0.5, 1.46]]}, {"site": "O1", "mean": -1.39, "tensor": [[-1.55, -0.97, -0.02], [-0.83, -1.65, 0.21], [-0.12, 0.19, -0.99]]}, {"site": "O2", "mean": -1.43, "tensor": [[-1.82, -0.18, -1.05], [-0.58, -0.99, -0.27], [-0.72, 0.14, -1.47]]}]}, "ground_state": {"method": "r²SCAN", "program": "dft", "energy_above_hull_meV_per_atom": 104, "magnetic_order": "none"}, "run_times": {"this_property": ["HSE06 single point (26 atoms, 9 k-points): 9 s on 16 vCPUs (AMD EPYC).", "HSE06 DFPT permittivity and Born charges with their ground state (26 atoms, 9 k-points, further k-points of its own for the field's response): 50 s on 16 vCPUs (AMD EPYC).", "Together these used 16 vCPU-minutes."]}}